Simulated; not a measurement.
{"formula": "FeGa2Cl8", "space_group": "C2/c", "property": "altermagnetism and spin splitting", "method": {"name": "r²SCAN+U+rVV10 (U = 2.5 eV on Fe)", "program": "dft", "known_error": "Its classing of a given order agreed with a second analysis for all 137 antiferromagnets in our tests, so it is as sure as the calculated order and structure."}, "notes": ["These values belong to the calculated collinear order, which may well not be the real one, and another order would have others.", "The remaining notes are on the crystal's structure and ground state.", "In our tests on five chlorides and bromides, the gap in r²SCAN with a U was up to 1.5 eV too narrow.", "r²SCAN+U+rVV10 can choose the wrong magnetic order, or give one to a crystal that really has none."], "caution": "The crystal's structure or ground state is in some doubt; see the notes after the results.", "structure": {"cell": {"a": 16.989, "b": 7.458, "c": 11.681, "beta": 131.79}, "sites": [["Fe", "4e", 0, -0.0118, 0.25], ["Ga", "8f", 0.0908, 0.2559, 0.5369], ["Cl", "8f", 0.0715, 0.226, 0.1903], ["Cl", "8f", 0.0899, 0.2529, 0.7252], ["Cl", "8f", 0.1593, 0.0082, 0.5298], ["Cl", "8f", 0.1657, 0.4949, 0.5522]], "relaxed_in": "r²SCAN+U+rVV10 (U = 2.5 eV on Fe)", "starting_structure": "a guess, made by putting other elements into another crystal's structure, and relaxing or resizing it with learned potentials"}, "values": {"is_altermagnet": false, "largest_spin_moment_within_a_sphere_μB": 3.63}, "ground_state": {"method": "r²SCAN+U+rVV10", "program": "dft", "energy_above_hull_meV_per_atom": 0, "magnetic_order": "antiferromagnetic", "kind_of_order_is_decided_in_this_method": false}, "notes_on_the_results": {"notes": ["In the calculated order, spins are opposed in all of the Fe–Fe pairs at 5.84 Å and in all at 7.26 Å. The real crystal's pattern can be another.", "It isn't an altermagnet, since an inversion takes one spin's atoms to the other's, which makes the two spins' bands the same at every k-point. None of the orders that were searched is one.", "The remaining notes are on the crystal's structure and ground state.", "The magnetic order is undecided, since the lowest states are too close to rank with confidence.", "The gap depends on the order: in r²SCAN+U+rVV10 and on the same k-points, another state, with a net moment of 4.0 μB per formula unit, has a gap that is 0.10 eV narrower."]}}